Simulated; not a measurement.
{"formula": "K3Mn4F12", "space_group": "Im-3m", "property": "magnetic moments under pressure", "method": {"name": "r²SCAN+U (U = 1.7 eV on Mn), from cells of slightly less and more volume with the shape and atoms relaxed, at 0 K", "program": "dft", "known_error": "In our tests of r²SCAN on three strongly magnetic metals, the net moment's fall with pressure was within 12% of the measured one in two of them, but three times too small in YFe₂, and in 29 crystals whose d ln m/d ln V was 1 or more, another meta-GGA found no magnetic order in half, and typically differed by a factor of two in the rest."}, "notes": ["The remaining notes are on the crystal's structure and ground state.", "r²SCAN+U can choose the wrong magnetic order, or give one to a crystal that really has none."], "caution": "The crystal's structure or ground state is in some doubt; see the notes after the results.", "structure": {"cell": {"a": 8.222}, "sites": [["K", "6b", 0, 0.5, 0.5], ["Mn", "8c", 0.25, 0.25, 0.25], ["F", "24h", 0, 0.2574, 0.2574]], "relaxed_in": "r²SCAN+U (U = 1.7 eV on Mn)", "starting_structure": "a calculated one from the Alexandria database"}, "values": {"log_moment_slope_with_log_volume": 0.02, "hydrostatic_bulk_modulus_GPa": 79.7}, "ground_state": {"method": "r²SCAN+U", "program": "dft", "energy_above_hull_meV_per_atom": 0, "magnetic_order": "ferromagnetic"}, "notes_on_the_results": {"notes": ["With 2% less and more volume (steps of 0.02 in ln V), and the shape and atoms relaxed, in the same magnetic order, the pressure changes by +1.67 and −1.52 GPa, which is a bulk modulus of 79.7 GPa.", "The integral of the spin density's size, which is 1.00 μB per atom, changes by −0.04% when squeezed and by +0.04% when stretched, so d ln m/d ln V is 0.02. The net moment doesn't change.", "The remaining notes are on the crystal's structure and ground state.", "The crystal comes out as a metal with its U, which suits insulators: a U favours moments, and an order of charges or orbitals that would open a gap can be missed."]}, "run_times": {"this_property": ["r²SCAN+U relaxation in a fixed cell, 3 runs (19 atoms, 7×7×7 k-mesh, spin-polarised): from 17 s to 24 s (both of those: 3 steps) on 16 vCPUs (Intel Xeon), summing to 63 s."]}}